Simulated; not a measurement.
{"formula": "Y2BeO4", "space_group": "Pnma", "property": "phonon spectrum", "method": {"name": "harmonic phonons by finite displacements in r²SCAN", "program": "The DFT code for the forces and phonopy 4.13 for the interpolation, with our own scripts for the force constants and sums", "known_error": "In our tests of r²SCAN on insulators without moments, the highest optical frequency at Γ, without any longitudinal shift, was typically 1.3% from the measured one (91 crystals) and the entropy at 298 K 1.2% (62), with nine in ten within about 6 and 4%, but one soft polar mode was 30% too low."}, "notes": ["The force constants are from frozen waves at 8 distinct wavevectors, on a superlattice that is at least 7 Å across.", "The LO–TO splitting is from Born charges and ε∞ found by perturbation theory with r²SCAN.", "The optical frequencies at Γ are without the shift of the longitudinal modes.", "On a superlattice under 10 Å across the displacements may be off by 5% or more, since it has few of the long waves on which they rest.", "The sums over the modes are given whether or not the crystal survives to each temperature, and leave out anharmonicity and thermal expansion.", "An instability between the calculated wavevectors could be missed, as could a weak one to a uniform strain.", "The Debye temperature is that of a Debye spectrum with the same mean frequency, and can lie far from the usual one, which rests on the sound waves.", "The dispersion's lines are in the reciprocal axes of the conventional cell, and run from Γ up to the wave that doubles the primitive cell. A point with * is interpolated, which is least sure for the lowest branches, and can make a real mode imaginary. At ζ = 0 the longitudinal modes have their shift for that direction. On a superlattice under 10 Å across, a low mode with * can be off by half or more, as one was in our test of HfVGe.", "Wavevectors q are in the reciprocal axes of the conventional cell.", "The remaining notes are on the crystal's structure and ground state.", "The gap in r²SCAN is typically 20 to 30% too narrow, by our tests."], "values": {"has_imaginary_modes": false, "highest_frequency_cm-1": 1091, "optical_frequencies_at_gamma_cm-1": [75, 79, 87, 90, 98, 106, 108, 115, 128, 134, 137, 141, 148, 148, 156, 168, 180, 202, 211, 212, 233, 237, 238, 241, 256, 257, 278, 285, 286, 290, 291, 303, 306, 311, 315, 317, 326, 334, 335, 340, 345, 354, 369, 380, 382, 394, 397, 402, 403, 419, 423, 430, 430, 464, 486, 495, 504, 506, 519, 526, 526, 528, 528, 530, 537, 565, 570, 586, 592, 719, 721, 729, 733, 887, 902, 963, 979, 1002, 1002, 1056, 1083], "highest_longitudinal_frequency_at_gamma_cm-1": 1091, "frequencies_at_zone_boundary_cm-1": {"q = (0, 0, 1/2)": [52, 52, 57, 57, 75, 75, 101, 101, 125, 125, 125, 125, 135, 135, 146, 146, 154, 154, 162, 162, 207, 207, 243, 243, 245, 245, 248, 248, 262, 262, 278, 278, 296, 296, 301, 301, 314, 314, 323, 323, 331, 331, 338, 338, 368, 368, 388, 388, 396, 396, 406, 406, 430, 430, 456, 456, 490, 490, 500, 500, 501, 501, 527, 527, 529, 529, 555, 555, 565, 565, 589, 589, 721, 721, 732, 732, 894, 894, 969, 969, 1036, 1036, 1081, 1081], "q = (1/2, 0, 1/2)": [53, 53, 64, 64, 85, 85, 91, 91, 114, 114, 116, 116, 131, 131, 153, 153, 168, 168, 172, 172, 202, 202, 212, 212, 246, 246, 247, 247, 266, 266, 281, 281, 296, 296, 302, 302, 325, 325, 328, 328, 330, 330, 335, 335, 369, 369, 388, 388, 396, 396, 417, 417, 430, 430, 435, 435, 490, 490, 505, 505, 522, 522, 528, 528, 528, 528, 538, 538, 558, 558, 594, 594, 724, 724, 726, 726, 921, 921, 949, 949, 1042, 1042, 1073, 1073], "q = (1/2, 0, 0)": [55, 55, 65, 65, 69, 69, 93, 93, 113, 113, 119, 119, 129, 129, 137, 137, 154, 154, 165, 165, 213, 213, 232, 232, 239, 239, 249, 249, 257, 257, 288, 288, 295, 295, 305, 305, 315, 315, 326, 326, 336, 336, 349, 349, 365, 365, 394, 394, 396, 396, 406, 406, 430, 430, 446, 446, 482, 482, 507, 507, 523, 523, 527, 527, 529, 529, 539, 539, 549, 549, 600, 600, 724, 724, 726, 726, 927, 927, 985, 985, 999, 999, 1077, 1077], "q = (0, 1/2, 0)": [71, 71, 76, 76, 132, 132, 147, 147, 163, 163, 171, 171, 172, 172, 183, 183, 186, 186, 195, 195, 238, 238, 246, 246, 259, 259, 261, 261, 287, 287, 305, 305, 307, 307, 317, 317, 321, 321, 327, 327, 362, 362, 363, 363, 379, 379, 380, 380, 397, 397, 404, 404, 441, 441, 459, 459, 467, 467, 476, 476, 508, 508, 525, 525, 555, 555, 557, 557, 604, 604, 621, 621, 699, 699, 706, 706, 894, 894, 904, 904, 1001, 1001, 1003, 1003], "q = (1/2, 1/2, 0)": [73, 73, 73, 73, 141, 141, 141, 141, 165, 165, 165, 165, 179, 179, 179, 179, 190, 190, 190, 190, 240, 240, 240, 240, 263, 263, 263, 263, 296, 296, 296, 296, 305, 305, 305, 305, 329, 329, 329, 329, 363, 363, 363, 363, 384, 384, 384, 384, 398, 398, 398, 398, 451, 451, 451, 451, 469, 469, 469, 469, 516, 516, 516, 516, 557, 557, 557, 557, 613, 613, 613, 613, 702, 702, 702, 702, 899, 899, 899, 899, 1002, 1002, 1002, 1002], "q = (0, 1/2, 1/2)": [109, 109, 113, 113, 119, 119, 123, 123, 158, 158, 164, 164, 181, 181, 184, 184, 185, 185, 194, 194, 236, 236, 238, 238, 256, 256, 268, 268, 288, 288, 300, 300, 306, 306, 317, 317, 323, 323, 328, 328, 360, 360, 365, 365, 377, 377, 379, 379, 397, 397, 407, 407, 439, 439, 455, 455, 472, 472, 492, 492, 498, 498, 513, 513, 553, 553, 569, 569, 604, 604, 620, 620, 699, 699, 706, 706, 894, 894, 904, 904, 1002, 1002, 1003, 1003], "q = (1/2, 1/2, 1/2)": [111, 111, 111, 111, 122, 122, 122, 122, 162, 162, 162, 162, 181, 181, 181, 181, 191, 191, 191, 191, 239, 239, 239, 239, 254, 254, 254, 254, 297, 297, 297, 297, 309, 309, 309, 309, 330, 330, 330, 330, 362, 362, 362, 362, 385, 385, 385, 385, 395, 395, 395, 395, 446, 446, 446, 446, 484, 484, 484, 484, 502, 502, 502, 502, 563, 563, 563, 563, 612, 612, 612, 612, 702, 702, 702, 702, 899, 899, 899, 899, 1002, 1002, 1002, 1002]}, "dispersion_cm-1": {"(ζ, 0, 0)": {"ζ = 0": [0, 0, 0, 76, 79, 87, 90, 98, 106, 108, 115, 128, 134, 137, 141, 148, 148, 156, 168, 180, 202, 211, 212, 233, 237, 238, 241, 256, 257, 278, 285, 286, 290, 291, 303, 306, 311, 315, 326, 334, 335, 340, 345, 354, 369, 380, 382, 394, 397, 400, 402, 403, 423, 429, 430, 456, 486, 495, 504, 506, 519, 520, 525, 526, 528, 528, 530, 537, 565, 571, 586, 592, 719, 721, 729, 733, 902, 963, 979, 980, 1002, 1002, 1056, 1091], "ζ = 1/4*": [28, 36, 61, 67, 74, 78, 89, 93, 99, 113, 119, 122, 132, 135, 143, 150, 151, 156, 162, 181, 191, 217, 220, 229, 238, 240, 249, 256, 257, 266, 285, 287, 291, 297, 303, 306, 310, 318, 322, 332, 335, 338, 346, 353, 366, 372, 388, 394, 397, 399, 403, 404, 430, 430, 433, 453, 483, 490, 506, 507, 521, 522, 526, 528, 528, 529, 530, 540, 555, 562, 593, 597, 720, 723, 728, 730, 910, 949, 981, 985, 1000, 1002, 1063, 1087], "ζ = 1/2": [55, 55, 65, 65, 69, 69, 93, 93, 113, 113, 119, 119, 129, 129, 137, 137, 154, 154, 165, 165, 213, 213, 232, 232, 239, 239, 249, 249, 257, 257, 288, 288, 295, 295, 305, 305, 315, 315, 326, 326, 336, 336, 349, 349, 365, 365, 394, 394, 396, 396, 406, 406, 430, 430, 446, 446, 482, 482, 507, 507, 523, 523, 527, 527, 529, 529, 539, 539, 549, 549, 600, 600, 724, 724, 726, 726, 927, 927, 985, 985, 999, 999, 1077, 1077]}, "(0, ζ, 0)": {"ζ = 0": [0, 0, 0, 76, 79, 87, 90, 98, 106, 108, 115, 128, 134, 138, 141, 148, 148, 156, 168, 180, 202, 211, 212, 233, 237, 241, 256, 257, 278, 285, 286, 290, 290, 291, 303, 311, 315, 317, 320, 326, 335, 340, 345, 353, 354, 369, 380, 382, 397, 402, 403, 419, 423, 429, 430, 457, 464, 486, 495, 504, 506, 519, 525, 528, 528, 530, 537, 565, 570, 586, 592, 643, 719, 721, 729, 733, 887, 902, 963, 979, 1002, 1002, 1056, 1083], "ζ = 1/4*": [67, 69, 73, 90, 92, 124, 133, 135, 138, 147, 147, 148, 157, 162, 168, 186, 191, 201, 201, 203, 207, 209, 223, 228, 244, 252, 257, 274, 284, 286, 293, 296, 306, 307, 309, 316, 317, 321, 324, 340, 346, 347, 358, 367, 371, 372, 377, 381, 382, 391, 409, 413, 414, 432, 442, 460, 470, 481, 483, 484, 512, 517, 518, 533, 534, 543, 559, 576, 581, 583, 588, 634, 706, 708, 718, 719, 889, 899, 934, 934, 997, 997, 1027, 1044], "ζ = 1/2": [71, 71, 76, 76, 132, 132, 147, 147, 163, 163, 171, 171, 172, 172, 183, 183, 186, 186, 195, 195, 238, 238, 246, 246, 259, 259, 261, 261, 287, 287, 305, 305, 307, 307, 317, 317, 321, 321, 327, 327, 362, 362, 363, 363, 379, 379, 380, 380, 397, 397, 404, 404, 441, 441, 459, 459, 467, 467, 476, 476, 508, 508, 525, 525, 555, 555, 557, 557, 604, 604, 621, 621, 699, 699, 706, 706, 894, 894, 904, 904, 1001, 1001, 1003, 1003]}, "(0, 0, ζ)": {"ζ = 0": [0, 0, 0, 76, 79, 87, 90, 98, 106, 108, 115, 132, 134, 137, 141, 148, 156, 168, 179, 180, 211, 212, 219, 233, 238, 241, 248, 256, 257, 278, 285, 286, 290, 291, 303, 306, 311, 315, 317, 327, 334, 335, 340, 345, 369, 380, 382, 394, 396, 397, 402, 403, 419, 429, 430, 464, 468, 486, 495, 504, 518, 525, 526, 528, 528, 530, 537, 552, 570, 576, 586, 592, 719, 721, 729, 733, 887, 902, 972, 979, 1002, 1056, 1079, 1083], "ζ = 1/4*": [27, 38, 42, 60, 73, 95, 103, 106, 108, 113, 114, 120, 133, 135, 148, 150, 156, 159, 174, 177, 202, 211, 236, 238, 240, 243, 250, 252, 254, 271, 282, 286, 290, 295, 301, 305, 312, 316, 317, 325, 330, 337, 339, 353, 354, 378, 382, 394, 396, 397, 400, 406, 429, 430, 436, 465, 473, 489, 497, 504, 509, 517, 526, 528, 528, 529, 542, 557, 569, 570, 587, 591, 720, 721, 730, 733, 889, 900, 968, 975, 1015, 1051, 1080, 1082], "ζ = 1/2": [52, 52, 57, 57, 75, 75, 101, 101, 125, 125, 125, 125, 135, 135, 146, 146, 154, 154, 162, 162, 207, 207, 243, 243, 245, 245, 248, 248, 262, 262, 278, 278, 296, 296, 301, 301, 314, 314, 323, 323, 331, 331, 338, 338, 368, 368, 388, 388, 396, 396, 406, 406, 430, 430, 456, 456, 490, 490, 500, 500, 501, 501, 527, 527, 529, 529, 555, 555, 565, 565, 589, 589, 721, 721, 732, 732, 894, 894, 969, 969, 1036, 1036, 1081, 1081]}}, "density_of_states": {"bin_width_cm-1": 100, "percent_of_modes": [5, 18, 16, 21, 12, 12, 2, 5, 1, 4, 4]}, "mean_frequency_cm-1": 402, "mean_frequency_by_element_cm-1": {"Y": 192, "Be": 709, "O": 431}, "debye_temperature_of_the_mean_frequency_K": 772, "widest_gap_cm-1": 154, "branch_groups": [{"branches": 72, "range_cm-1": [0, 643], "kinetic_energy_percent": {"O": 58, "Y": 33}}, {"branches": 4, "range_cm-1": [699, 733], "kinetic_energy_percent": {"O": 99}}, {"branches": 4, "range_cm-1": [887, 986], "kinetic_energy_percent": {"Be": 74, "O": 26}}, {"branches": 4, "range_cm-1": [996, 1091], "kinetic_energy_percent": {"Be": 77, "O": 23}}], "zero_point_energy_meV_per_atom": 74.8, "vibrational_free_energy_meV_per_atom": {"50 K": 75, "100 K": 73, "200 K": 66, "298 K": 51, "600 K": -28, "1000 K": -188}, "vibrational_entropy_J_per_K_mol_atoms": {"50 K": 1.0, "100 K": 3.9, "200 K": 11.1, "298 K": 17.6, "600 K": 32.1, "1000 K": 44.0}, "isochoric_heat_capacity_J_per_K_mol_atoms": {"50 K": 2.3, "100 K": 6.8, "200 K": 14.1, "298 K": 18.1, "600 K": 22.6, "1000 K": 24.0}, "isochoric_specific_heat_at_298_K_J_per_g_K": 0.506, "mean_on_site_force_constant_N_per_m": {"Y": 243, "Be": 309, "O": 208}, "rms_displacement_along_one_axis_at_298_K_Å": {"Y": 0.069, "Be": 0.077, "O": 0.084}, "rms_displacement_along_one_axis_at_0_K_Å": {"Y": 0.035, "Be": 0.059, "O": 0.056}, "rms_displacement_by_axis_at_298_K_Å": {"Y": {"a": 0.063, "b": 0.061, "c": 0.082}, "Be": {"a": 0.073, "b": 0.083, "c": 0.075}, "O": {"a": 0.075, "b": 0.081, "c": 0.095}}}, "structure": {"cell": {"a": 10.402, "b": 3.535, "c": 9.884}, "sites": [["Y", "4c", 0.0902, 0.25, 0.1769], ["Y", "4c", 0.1165, 0.25, 0.5887], ["Be", "4c", 0.1951, 0.25, 0.8741], ["O", "4c", 0.0142, 0.25, 0.3853], ["O", "4c", 0.0467, 0.25, 0.8511], ["O", "4c", 0.2502, 0.25, 0.0176], ["O", "4c", 0.279, 0.25, 0.7446]], "relaxed_in": "r²SCAN", "starting_structure": "a measured one from the Crystallography Open Database"}, "ground_state": {"method": "r²SCAN", "program": "dft", "energy_above_hull_meV_per_atom": 29, "magnetic_order": "none"}, "notes_on_the_results": {"notes": ["The zone's boundary is listed only where a wave doubles the cell. The softest mode there has 74% of its kinetic energy on Y and 24% on O, and moves the atoms mostly along b."]}, "run_times": {"this_property": ["r²SCAN single point (28 atoms, 32 k-points): 20 s on 4 vCPUs (AMD EPYC).", "r²SCAN single point, 114 runs: from 7 s (28 atoms, 32 k-points) to 22 s (56 atoms, 16 k-points) on 16 vCPUs (AMD EPYC), summing to 28 min.", "r²SCAN DFPT permittivity and Born charges with their ground state (28 atoms, 32 k-points, further k-points of its own for the field's response): 19 s on 16 vCPUs (AMD EPYC).", "phonopy, phonon spectrum and thermal properties from given force constants (28 atoms): 7 s on 4 vCPUs (AMD EPYC).", "phonopy, phonon density of states from given force constants (28 atoms): 3 s on 4 vCPUs (AMD EPYC).", "phonopy, phonon dispersion from given force constants (28 atoms): 2 s on 4 vCPUs (AMD EPYC).", "Together these used 7.6 vCPU-hours."]}}